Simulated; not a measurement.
{"formula": "Hf15SiO32", "space_group": "P1", "property": "refractive index and optical absorption", "method": {"name": "r²SCAN by independent particles, moved to HSE06's gap, without excitons, local fields, phonons or spin–orbit coupling", "program": "dft", "known_error": "In our tests on 54 crystals with direct gaps over 1.2 eV, it missed the refractive index measured below the gap by 3% on average, while Abbe numbers were about a quarter too high, and absorption near the edge was often only half the measured."}, "notes": ["The onsets share the error of HSE06's gap. In our tests on 19 crystals other than halides to which it gave over 6 eV, HSE06 missed the measured gap, mostly an edge of absorption, by 0.65 eV on average, and was usually too narrow.", "Coordinates of k are in the reciprocal axes of the conventional cell.", "The remaining notes are on the crystal's structure and ground state.", "The gap in r²SCAN is typically 20 to 30% too narrow, by our tests."], "structure": {"cell": {"a": 6.956, "b": 7.61, "c": 10.207, "alpha": 87.2, "beta": 88.78, "gamma": 87.36}, "sites": [["Hf", "1a", 0, 0, 0], ["Hf", "1a", 0.0007, 0.0072, 0.513], ["Hf", "1a", 0.2418, 0.3102, 0.8055], ["Hf", "1a", 0.2432, 0.7667, 0.2504], ["Hf", "1a", 0.2448, 0.3096, 0.3071], ["Hf", "1a", 0.4885, 0.0546, 0.0388], ["Hf", "1a", 0.4917, 0.0534, 0.5418], ["Hf", "1a", 0.4909, 0.5608, 0.0075], ["Hf", "1a", 0.4955, 0.5685, 0.5143], ["Hf", "1a", 0.7413, 0.2654, 0.774], ["Hf", "1a", 0.7424, 0.2628, 0.2765], ["Hf", "1a", 0.7421, 0.7934, 0.7641], ["Hf", "1a", 0.7422, 0.8058, 0.2741], ["Hf", "1a", 0.9669, 0.5019, 0.0423], ["Hf", "1a", 0.9728, 0.5139, 0.5413], ["Si", "1a", 0.2439, 0.7758, 0.7554], ["O", "1a", 0.0158, 0.8441, 0.3612], ["O", "1a", 0.0183, 0.3112, 0.1845], ["O", "1a", 0.0246, 0.3107, 0.6784], ["O", "1a", 0.0479, 0.8159, 0.8495], ["O", "1a", 0.2164, 0.5026, 0.9322], ["O", "1a", 0.2155, 0.5283, 0.4219], ["O", "1a", 0.2164, 0.9823, 0.1335], ["O", "1a", 0.2327, 0.9478, 0.6485], ["O", "1a", 0.2649, 0.5872, 0.6749], ["O", "1a", 0.2636, 0.082, 0.4213], ["O", "1a", 0.2642, 0.0824, 0.9083], ["O", "1a", 0.293, 0.5358, 0.1679], ["O", "1a", 0.4368, 0.7605, 0.8508], ["O", "1a", 0.4577, 0.2373, 0.68], ["O", "1a", 0.4641, 0.2093, 0.1922], ["O", "1a", 0.4672, 0.767, 0.3688], ["O", "1a", 0.5246, 0.326, 0.4211], ["O", "1a", 0.5305, 0.3136, 0.922], ["O", "1a", 0.5326, 0.798, 0.1174], ["O", "1a", 0.5595, 0.8021, 0.6087], ["O", "1a", 0.6979, 0.4727, 0.1433], ["O", "1a", 0.7053, 0.4877, 0.6531], ["O", "1a", 0.7108, 0.0166, 0.3986], ["O", "1a", 0.7177, 0.9958, 0.8973], ["O", "1a", 0.7629, 0.5907, 0.9049], ["O", "1a", 0.7705, 0.5846, 0.4021], ["O", "1a", 0.7766, 0.0612, 0.6512], ["O", "1a", 0.7826, 0.0518, 0.1466], ["O", "1a", 0.9383, 0.7572, 0.6116], ["O", "1a", 0.9473, 0.2617, 0.9241], ["O", "1a", 0.9539, 0.2685, 0.4278], ["O", "1a", 0.9615, 0.7415, 0.1253]], "relaxed_in": "r²SCAN", "starting_structure": "a calculated one from the Open Quantum Materials Database"}, "values": {"refractive_index_at_long_wavelengths": 2.06, "electronic_permittivity": 4.24, "refractive_index_at_589_nm": 2.09, "refractive_index_at_589_nm_by_polarisation": {"at 43° from a": 2.05, "at 41° from c": 2.1, "at 49° from c": 2.11}, "birefringence_at_long_wavelengths": 0.057, "birefringence_at_589_nm": 0.06, "abbe_number": 51, "onset_of_direct_absorption_at_1_per_μm_eV": 6.39, "onset_above_band_gap_eV": 0.33, "onset_of_direct_absorption_at_10_per_μm_eV": 6.78, "direct_absorption_at_589_nm_per_μm": 0, "efficiency_of_an_ideal_solar_cell_0.5_μm_thick_by_direct_absorption_percent": 0.0}, "ground_state": {"method": "r²SCAN", "program": "dft", "energy_above_hull_meV_per_atom": 63, "magnetic_order": "none"}, "notes_on_the_results": {"notes": ["Every transition is moved up by 1.18 eV, which makes the least direct gap 6.09 eV, as in HSE06. The band gap in HSE06 is 6.06 eV, and without phonons nothing is absorbed between the two. The calculated cell is nearly 2 copies of a smaller one, whose bands it folds together, so the least direct gap here may be an indirect gap of that smaller cell.", "The transition across r²SCAN's least direct gap, at a point near k = (0, 0.29, 0.08) in this cell's folded zone, is weak: its Kane energy 2|p|²/m is 0.02 eV, as a mean over polarisations. The first transition at that point whose mean Kane energy is 1 eV or more lies 1.23 eV higher.", "Some polarisation reaches 1 per μm at 6.32 eV, and at 6.49 eV all of them do, a spread of 0.16 eV. The first polarisation lies at 11° from a and the last at 39° from a, 39° apart.", "Up to 13 eV, the mean ε₂, smoothed by 0.1 eV, has a peak of 6.9 at 10.8 eV."]}, "run_times": {"this_property": ["HSE06 single point with band energies (48 atoms, 12 k-points, bands at 7 k-points): 2.5 min on 32 vCPUs (Intel Xeon).", "r²SCAN single point with independent-particle optics (48 atoms, 36 k-points, 18-point k-mesh for the optics, 493 bands, k·p interpolation between the k-points): 4.4 min on 16 vCPUs (Intel Xeon).", "r²SCAN single point with independent-particle optics (48 atoms, 36 k-points, 1 k-point for the optics, 157 empty bands): 2.9 min on 16 vCPUs (Intel Xeon).", "Together these used 3.3 vCPU-hours."]}}